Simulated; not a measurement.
{"formula": "Zn2VO4", "space_group": "C2/m", "property": "infrared spectrum", "method": {"name": "r²SCAN+U (U = 1 eV on V), from the harmonic vibrations at Γ and the Born charges, with those charges from Berry phases, and with the electronic permittivity in HSE06", "program": "dft", "known_error": "In our tests of r²SCAN on 200 measured infrared and Raman lines of 41 crystals, half of the frequencies were within 1.6% and nine in ten within 7%, soft ones worst, but no intensity was compared with a measurement; none of those tests was on a magnet."}, "notes": ["In our tests HSE06's electronic permittivity was 5% below the measured one in MnO, and 7 to 25% below PBEsol+U's in four oxides.", "By symmetry, the optical modes are 6Ag + 3Bg, seen in Raman spectra alone; and 3Au + 6Bu, seen in infrared spectra alone.", "Only a few kinds of bond are examined in naming a mode's motion, so it may also stretch others.", "The lines are at their harmonic, transverse frequencies. Stability away from Γ wasn't calculated. Intensities are areas, averaged over directions and for a mole of the formula as it's written. A relative one has the largest as 100, and is null where symmetry forbids the line. Brackets give the direction of the field that is absorbed. Only the main shares of the kinetic energy are given.", "The remaining notes are on the crystal's structure and ground state.", "r²SCAN+U can choose the wrong magnetic order, or give one to a crystal that really has none.", "A U can give moments to a compound with one d electron that really has none, as it does the metal SrVO₃, and VO₂, whose ions really pair."], "caution": "Some of these results are doubtful; see the notes after them.", "structure": {"cell": {"a": 10.351, "b": 3.064, "c": 5.082, "beta": 114.78}, "sites": [["Zn", "4i", 0.3168, 0, 0.3391], ["V", "2a", 0, 0, 0], ["O", "4i", 0.1265, 0, 0.3917], ["O", "4i", 0.3902, 0, 0.0557]], "relaxed_in": "r²SCAN+U (U = 1 eV on V)", "starting_structure": "a calculated one from the Alexandria database"}, "values": {"infrared_active_lines": 9, "strongest_line_cm-1": 286, "its_intensity_km_per_mol": 2596, "total_intensity_km_per_mol": 8152, "highest_polar_longitudinal_frequency_cm-1": 808, "lines": [{"frequency_cm-1": 57, "symmetry": "Bu (⊥ b)", "relative_intensity": 65, "raman_active": false, "kinetic_energy": "O 66%, Zn 32%"}, {"frequency_cm-1": 90, "symmetry": "Au (∥ b)", "relative_intensity": 6, "raman_active": false, "kinetic_energy": "V 64%, Zn 28%"}, {"frequency_cm-1": 119, "symmetry": "Ag", "relative_intensity": null, "raman_active": true, "kinetic_energy": "Zn 89%"}, {"frequency_cm-1": 126, "symmetry": "Bg", "relative_intensity": null, "raman_active": true, "kinetic_energy": "Zn 93%"}, {"frequency_cm-1": 203, "symmetry": "Ag", "relative_intensity": null, "raman_active": true, "kinetic_energy": "O 60%, Zn 40%"}, {"frequency_cm-1": 255, "symmetry": "Bu (⊥ b)", "relative_intensity": 10, "raman_active": false, "kinetic_energy": "O 71%, V 16%", "motion": "stretches Zn–O"}, {"frequency_cm-1": 286, "symmetry": "Au (∥ b)", "relative_intensity": 100, "raman_active": false, "kinetic_energy": "O 74%", "motion": "stretches V–O"}, {"frequency_cm-1": 292, "symmetry": "Ag", "relative_intensity": null, "raman_active": true, "kinetic_energy": "Zn 66%, O 34%"}, {"frequency_cm-1": 337, "symmetry": "Bu (⊥ b)", "relative_intensity": 1, "raman_active": false, "kinetic_energy": "V 60%, Zn 24%, O 16%"}, {"frequency_cm-1": 389, "symmetry": "Bu (⊥ b)", "relative_intensity": 16, "raman_active": false, "kinetic_energy": "V 62%, O 24%"}, {"frequency_cm-1": 412, "symmetry": "Bg", "relative_intensity": null, "raman_active": true, "kinetic_energy": "O 98%", "motion": "stretches V–O"}, {"frequency_cm-1": 434, "symmetry": "Ag", "relative_intensity": null, "raman_active": true, "kinetic_energy": "O 99%"}, {"frequency_cm-1": 466, "symmetry": "Au (∥ b)", "relative_intensity": 0, "raman_active": false, "kinetic_energy": "O 92%", "motion": "stretches Zn–O"}, {"frequency_cm-1": 483, "symmetry": "Bu (⊥ b)", "relative_intensity": 92, "raman_active": false, "kinetic_energy": "O 77%", "motion": "stretches V–O and Zn–O"}, {"frequency_cm-1": 493, "symmetry": "Bg", "relative_intensity": null, "raman_active": true, "kinetic_energy": "O 95%", "motion": "stretches Zn–O"}, {"frequency_cm-1": 597, "symmetry": "Ag", "relative_intensity": null, "raman_active": true, "kinetic_energy": "O 96%", "motion": "stretches Zn–O and V–O"}, {"frequency_cm-1": 623, "symmetry": "Bu (⊥ b)", "relative_intensity": 25, "raman_active": false, "kinetic_energy": "O 94%", "motion": "stretches Zn–O and V–O"}, {"frequency_cm-1": 727, "symmetry": "Ag", "relative_intensity": null, "raman_active": true, "kinetic_energy": "O 99%", "motion": "stretches Zn–O and V–O"}]}, "ground_state": {"method": "r²SCAN+U", "program": "dft", "energy_above_hull_meV_per_atom": 73, "magnetic_order": "ferromagnetic"}, "notes_on_the_results": {"notes": ["The second strongest line, at 483 cm⁻¹, is 92% as strong as the strongest, so a small error could make them change places.", "The Born charges, as means over directions and each element's atoms, are 2.40 for Zn, 5.62 for V and −2.61 for O. A line's dipole needn't follow from the mean Born charges, since their principal values run from 3.42 to 7.01 for V and from −4.36 to −1.57 for O.", "The polar mode at 57 cm⁻¹ is so soft that a small error in the forces would move it far.", "The remaining notes are on the crystal's structure and ground state.", "The crystal's relaxation moved far from the starting structure.", "Another structure of this formula, one from the Materials Project in space group Imma, lies 52 meV per atom below the crystal."]}, "run_times": {"this_property": ["r²SCAN+U finite-difference Γ-point phonons with their ground state, 2 runs (7 atoms, spin-polarised): 73 s (324 k-points) and 2.7 min (1,296 k-points) on 16 vCPUs (AMD EPYC).", "r²SCAN+U single point with Berry-phase polarisation, 15 runs (7 atoms, 1,152 k-points, spin-polarised): 12 to 32 s each on 16 vCPUs (AMD EPYC), summing to 5.5 min.", "HSE06 single point (7 atoms, 120 k-points, spin-polarised): 25 min on 16 vCPUs (AMD EPYC).", "HSE06 DFPT permittivity and Born charges with their ground state (7 atoms, 120 k-points, further k-points of its own for the field's response, spin-polarised): 82 s on 16 vCPUs (AMD EPYC).", "Together these used 9.6 vCPU-hours."]}}